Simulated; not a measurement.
{"formula": "C8H7Co2O6P", "space_group": "Cc", "property": "band gap", "method": {"name": "HSE06, without phonons or spin–orbit coupling", "program": "dft", "known_error": "In our tests on 44 magnetic insulators of 3d metals, HSE06 missed the measured gap, mostly an edge of absorption, by 0.7 eV on average, and was usually too wide."}, "notes": ["The least direct gap is taken within one spin.", "Excitations within a partly filled d shell can absorb light far below this gap.", "Coordinates of k are in the reciprocal axes of the conventional cell.", "The remaining notes are on the crystal's structure and ground state.", "r²SCAN+rVV10 can choose the wrong magnetic order, or give one to a crystal that really has none."], "structure": {"cell": {"a": 7.314, "b": 23.759, "c": 5.302, "beta": 93.14}, "sites": [["Co", "4a", 0, 0.008, 0], ["Co", "4a", 0.091, 0.4642, 0.3916], ["H", "4a", 0.1438, 0.3351, 0.9332], ["H", "4a", 0.1722, 0.2732, 0.559], ["H", "4a", 0.2525, 0.2003, 0.1148], ["H", "4a", 0.2678, 0.1209, 0.708], ["H", "4a", 0.265, 0.4395, 0.7783], ["H", "4a", 0.3888, 0.1627, 0.4988], ["H", "4a", 0.4809, 0.2566, 0.3994], ["C", "4a", 0.1042, 0.1575, 0.3948], ["C", "4a", 0.1181, 0.1928, 0.1856], ["C", "4a", 0.2773, 0.1325, 0.5105], ["C", "4a", 0.2762, 0.3262, 0.8619], ["C", "4a", 0.2925, 0.2916, 0.6548], ["C", "4a", 0.3883, 0.3944, 0.1823], ["C", "4a", 0.4282, 0.3528, 0.9813], ["C", "4a", 0.4651, 0.2824, 0.5653], ["P", "4a", 0.3428, 0.0698, 0.3421], ["O", "4a", 0.0137, 0.0692, 0.7416], ["O", "4a", 0.1637, 0.0361, 0.2821], ["O", "4a", 0.2337, 0.3948, 0.2719], ["O", "4a", 0.2797, 0.4777, 0.7193], ["O", "4a", 0.4333, 0.0861, 0.1024], ["O", "4a", 0.4681, 0.035, 0.5263]], "relaxed_in": "r²SCAN+rVV10", "starting_structure": "a measured one from the Crystallography Open Database"}, "values": {"band_gap_eV": 3.77, "gap_type": "indirect", "valence_top_at": "zone-boundary point k = (0.5, 0.5, 0)", "conduction_bottom_at": "zone-boundary point k = (0.5, 0.5, −0.5)", "least_direct_gap_eV": 3.9, "least_direct_gap_at": "zone-boundary point k = (0.5, 0.5, −0.5)"}, "ground_state": {"method": "r²SCAN+rVV10", "program": "dft", "energy_above_hull_meV_per_atom": 150, "band_gap_eV": 1.41, "magnetic_order": "ferrimagnetic"}, "notes_on_the_results": {"notes": ["Both edges belong to the spin of the negative moments."]}, "run_times": {"this_property": ["HSE06 single point with band energies (48 atoms, 15 k-points, bands at 7 k-points, spin-polarised): 4.8 min on 16 vCPUs (AMD EPYC)."]}}